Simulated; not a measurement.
{"formula": "WMo8", "space_group": "I4/mmm", "property": "plasma frequency and Fermi velocity", "method": {"name": "r²SCAN", "program": "The DFT code and BoltzTraP2 26.3.1", "known_error": "In our tests on 28 metals, its plasma frequencies missed the measured ones by 13% in the median and were mostly too high, most of all in the magnets Fe and FeSn, at 1.7 and 2.6 times the measured."}, "notes": ["BoltzTraP2 interpolated the bands from 2418 irreducible k-points. The sums over the Fermi surface are at 300 K, without spin–orbit coupling. The plasma frequency is Drude's, unscreened. All electrons are taken to have one mean free path λ, which isn't calculated. Correlations that make electrons heavier are left out."], "values": {"plasma_frequency_eV": 7.94, "rms_fermi_velocity_1e5_m_per_s": 8.59, "resistivity_times_mean_free_path_1e-16_ohm_m2": 7.09, "lowest_plasma_frequency_eV": 7.86, "highest_plasma_frequency_eV": 8.12, "resistivity_times_mean_free_path_along_best_axis_1e-16_ohm_m2": 6.84, "resistivity_times_mean_free_path_along_worst_axis_1e-16_ohm_m2": 7.22}, "structure": {"cell": {"a": 9.459, "c": 3.152}, "sites": [["W", "2a", 0, 0, 0], ["Mo", "8h", 0.3333, 0.3333, 0], ["Mo", "8i", 0.3335, 0, 0]], "relaxed_in": "r²SCAN", "starting_structure": "a calculated one from the Open Quantum Materials Database"}, "ground_state": {"method": "r²SCAN", "program": "dft", "energy_above_hull_meV_per_atom": 5, "magnetic_order": "none"}, "notes_on_the_results": {"notes": ["The plasma frequency is 7.86 eV in the ab plane and 8.12 along c, with a root mean square of 7.94.", "The resistivity times λ is 7.22 × 10⁻¹⁶ Ω m² in the ab plane and 6.84 along c, with a harmonic mean of 7.09."]}, "run_times": {"this_property": ["r²SCAN single point with band energies (9 atoms, 375 k-points, bands at 78 k-points): 13 s on 4 vCPUs (AMD EPYC).", "r²SCAN single point with band energies, 10 runs (9 atoms, 375 k-points): from 9 s (bands at 320 k-points) to 24 s (bands at 806 k-points) on 16 vCPUs, summing to 2.8 min.", "BoltzTraP2, band interpolation and Boltzmann transport, 5 runs (9 atoms): from 23 s (16 bands, 159 irreducible k-points) to 82 s (16 bands, 2,418 irreducible k-points) on 4 vCPUs (Intel Xeon), summing to 3.2 min.", "Together these used 58 vCPU-minutes."]}}